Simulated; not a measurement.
{"formula": "Sr6Cu3P5", "space_group": "P4_2mc", "property": "refractive index and optical absorption", "method": {"name": "r²SCAN+rVV10 by independent particles, moved to HSE06's gap, without excitons, local fields, phonons or spin–orbit coupling", "program": "dft", "known_error": "In our tests on 54 crystals with direct gaps over 1.2 eV, it missed the refractive index measured below the gap by 3% on average, while Abbe numbers were about a quarter too high, and absorption near the edge was often only half the measured."}, "notes": ["The onsets share the error of HSE06's gap. In our tests on 80 compounds of Cu or Ag, HSE06 missed the measured gap by 0.35 eV on average, and was usually too narrow.", "The remaining notes are on the crystal's structure and ground state.", "The gap in r²SCAN+rVV10 is typically 20 to 30% too narrow, by our tests."], "values": {"refractive_index_at_long_wavelengths": 2.64, "electronic_permittivity": 6.95, "refractive_index_at_589_nm": 3.49, "refractive_index_at_589_nm_by_polarisation": {"across c": 3.42, "along c": 3.66}, "birefringence_at_long_wavelengths": 0.049, "birefringence_at_589_nm": 0.242, "abbe_number": null, "onset_of_direct_absorption_at_1_per_μm_eV": 1.96, "onset_above_band_gap_eV": 0.18, "onset_of_direct_absorption_at_10_per_μm_eV": 2.08, "direct_absorption_at_589_nm_per_μm": 12, "efficiency_of_an_ideal_solar_cell_0.5_μm_thick_by_direct_absorption_percent": 22.1}, "structure": {"cell": {"a": 9.901, "c": 8.265}, "sites": [["Sr", "2a", 0, 0, 0], ["Sr", "2c", 0, 0.5, 0.0589], ["Sr", "8f", 0.258, 0.3073, 0.7145], ["Cu", "2b", 0.5, 0.5, 0.4821], ["Cu", "4d", 0.3687, 0, 0.9416], ["P", "2c", 0, 0.5, 0.6563], ["P", "4d", 0.2212, 0, 0.746], ["P", "4e", 0.2852, 0.5, 0.9964]], "relaxed_in": "r²SCAN+rVV10", "starting_structure": "a calculated one from the Alexandria database"}, "ground_state": {"method": "r²SCAN+rVV10", "program": "dft", "energy_above_hull_meV_per_atom": 123, "magnetic_order": "none"}, "notes_on_the_results": {"notes": ["Every transition is moved up by 0.54 eV, which makes the least direct gap 1.85 eV, as in HSE06. The band gap in HSE06 is 1.78 eV, and without phonons nothing is absorbed between the two.", "The transition across r²SCAN+rVV10's least direct gap, at Γ, is weak: its Kane energy 2|p|²/m is 0.04 eV, as a mean over polarisations (0.06 across c and 0.00 along c). That is summed over the 2 transitions within about 0.03 eV of the lowest. The first transition at that point whose mean Kane energy is 1 eV or more lies 1.17 eV higher.", "The polarisations' onsets lie close together: their spread, from where one reaches 1 per μm to where all do, is 0.04 eV.", "Up to 9 eV, the mean ε₂, smoothed by 0.1 eV, has peaks of 6.6 at 2.4 eV, 7.1 at 3.2 eV and 6.9 at 4.4 eV.", "Light of 589 nm lies above the direct gap, so the index there is the real part of a complex one, which we haven't tested and which can change fast with the wavelength. The mean index doesn't rise from 656 nm to 486, where it is 3.22 and 2.84, so it has no Abbe number.", "Sunlight (AM1.5G) offers 20.3 mA/cm² above the band gap of 1.78 eV, of which a film 500 nm thick on a mirror, with no reflection at its front, absorbs 16.3 by direct transitions. With only the radiative loss of a perfect absorber with that gap, a film's efficiency would be 22.1%."]}, "run_times": {"this_property": ["HSE06 single point (28 atoms, 16 k-points): 41 s on 32 vCPUs (Intel Xeon).", "r²SCAN+rVV10 single point with independent-particle optics (28 atoms, 24 k-points, 12-point k-mesh for the optics, 345 bands, k·p interpolation between the k-points): 3.1 min on 4 vCPUs (AMD EPYC).", "r²SCAN+rVV10 single point with independent-particle optics (28 atoms, 24 k-points, 1 k-point for the optics, 104 empty bands): 2.2 min on 4 vCPUs (AMD EPYC).", "Together these used 43 vCPU-minutes."]}}